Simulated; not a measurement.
{"material": "amorphous Si₀.₇Sc₀.₃O₁.₈₅ on 4H-SiC", "family": "amorphous insulators on GaN and silicon carbide", "design": {"channel": "4H-SiC", "host": "Si", "guest": "Sc", "share": 0.3, "nitrogen": 0}, "what": "one cell of amorphous Si₀.₇Sc₀.₃O₁.₈₅", "formula": "Sc12O74Si28", "method": "Quenched from the melt with the learned potential PET-MAD, which also gave the vibrations, and relaxed with its cell in r²SCAN (our DFT code). The gap with vibrations is from one snapshot, so its difference from the gap at rest is noisy. A gap is at Γ. It passes over one filled level for every 20 anions, and up to as many empty ones that are spread over fewer than ten atoms. The optical permittivity is from r²SCAN in VASP.", "check_against_measurements": {"summary": "Barriers for holes were compared with 18 photoemission values from three groups, mostly of simple oxides on GaN. A change of insulator within one group's values was 0.63 eV off, against 1.03 eV for predicting no change, but among the metal oxides alone it was hardly better than predicting no change. Barriers for electrons failed the same check (1.6 eV off, no better than no change), and oxynitrides, the interface's own dipole and the other properties are unchecked.", "properties": {"barrier for holes": {"bar": "missed, with an error in a change of 0.63 eV, where 0.5 was allowed and predicting no change gives 1.03", "least_change_taken_as_resolved": "0.65 eV"}}, "failed": {"barrier for electrons": "an error in a change of 1.63 eV, against a bar of 0.50 and 1.60 for predicting no change"}}, "known_limit": "Against 12 measured cases on GaN and SiC, ten of this method's conduction edges were within about 0.8 eV, as often high as low. MgO's was about 3 eV too low, and that of an oxide of Al and Ti 1.5 eV too high. So a change in the barrier for electrons between insulators was no better than predicting none.", "caveats": ["By our own rule, a cell is partly crystallised if its cations' strongest Bragg peak is over half a perfect crystal's. Glassy ones have 0.15 to 0.4 of it, and some lie between.", "The hybrid's gaps of these glasses can miss those of real films by about 2 eV either way. Silica's is 9.9 eV against a measured 8.9 (Afanas'ev and Stesmans, 2000), and MgO's barriers on GaN are 2.3 eV for holes and 0.1 for electrons, against a measured 1.2 and 2.8 (Supardan and colleagues, 2019)."], "quench_ps": 13.8, "partly_crystallised": false, "density_g_cm3": 2.664, "optical_permittivity_zz": 2.67, "gap_ev": {"r2scan": 4.829, "hse06": 5.962, "dielectric_dependent_pbe0": 7.956, "dielectric_dependent_pbe0_with_vibrations": 7.29}, "cations": {"Sc": {"anions_around": 5.667, "median_bond_angstrom": 2.082}, "Si": {"anions_around": 4.0, "median_bond_angstrom": 1.623}}, "largest_force_left_ev_angstrom": 0.036, "structure_from_learned_potential": {"lattice_angstrom": [[11.621, 0.0, 0.0], [0.0, 11.621, 0.0], [0.0, 0.0, 11.621]], "sites_fractional": [["O", 0.5532, 0.8393, 0.6417], ["O", 0.6453, 0.0525, 0.3866], ["O", 0.7559, 0.9336, 0.9999], ["Si", 0.2263, 0.3996, 0.647], ["O", 0.4809, 0.3178, 0.0883], ["Si", 0.0615, 0.0587, 0.8559], ["Si", 0.9762, 0.9065, 0.4145], ["O", 0.8145, 0.6152, 0.3416], ["Si", 0.7232, 0.9446, 0.3586], ["O", 0.6157, 0.4341, 0.7958], ["O", 0.5392, 0.4141, 0.5767], ["O", 0.9885, 0.8042, 0.324], ["O", 0.7127, 0.1248, 0.8826], ["O", 0.4471, 0.1608, 0.5656], ["O", 0.6418, 0.0426, 0.6448], ["Si", 0.9518, 0.6557, 0.0446], ["Sc", 0.7891, 0.1243, 0.731], ["Si", 0.2669, 0.9768, 0.6897], ["O", 0.9994, 0.8431, 0.5424], ["Si", 0.3944, 0.205, 0.3024], ["O", 0.6216, 0.6684, 0.1765], ["Sc", 0.4812, 0.5597, 0.5214], ["Sc", 0.5252, 0.3959, 0.2388], ["Si", 0.8431, 0.5493, 0.6915], ["O", 0.2731, 0.5326, 0.935], ["O", 0.1722, 0.3966, 0.7828], ["O", 0.2996, 0.159, 0.3941], ["O", 0.9512, 0.4069, 0.5165], ["Si", 0.3859, 0.271, 0.0049], ["O", 0.5728, 0.0379, 0.056], ["O", 0.937, 0.9714, 0.1336], ["O", 0.0662, 0.694, 0.969], ["Sc", 0.4047, 0.7553, 0.7281], ["O", 0.1324, 0.0792, 0.1303], ["O", 0.1623, 0.4786, 0.5491], ["O", 0.2214, 0.5307, 0.1602], ["Si", 0.3023, 0.4396, 0.8344], ["O", 0.8656, 0.7615, 0.0744], ["Sc", 0.1206, 0.7901, 0.8322], ["O", 0.2497, 0.282, 0.0573], ["O", 0.9879, 0.6134, 0.1783], ["Sc", 0.6534, 0.6548, 0.3387], ["O", 0.5848, 0.945, 0.8458], ["O", 0.9397, 0.4769, 0.7524], ["O", 0.1371, 0.8527, 0.1511], ["Si", 0.3097, 0.5796, 0.0674], ["Si", 0.369, 0.8088, 0.0043], ["Sc", 0.026, 0.1624, 0.2971], ["Sc", 0.1897, 0.3774, 0.2188], ["O", 0.6563, 0.8298, 0.4211], ["O", 0.4069, 0.9709, 0.7191], ["O", 0.9457, 0.0674, 0.7874], ["Si", 0.658, 0.7886, 0.5589], ["O", 0.3607, 0.6678, 0.589], ["Si", 0.0708, 0.9542, 0.0943], ["Si", 0.9234, 0.553, 0.2897], ["O", 0.7769, 0.8264, 0.6192], ["O", 0.6673, 0.2516, 0.6561], ["O", 0.2084, 0.7259, 0.4078], ["O", 0.1369, 0.6442, 0.7459], ["O", 0.7667, 0.441, 0.6225], ["O", 0.6261, 0.6559, 0.5328], ["O", 0.39, 0.1353, 0.9765], ["O", 0.313, 0.8025, 0.8772], ["Si", 0.0669, 0.4354, 0.4503], ["Sc", 0.1245, 0.7267, 0.2653], ["O", 0.1812, 0.0264, 0.7873], ["O", 0.7594, 0.3112, 0.4381], ["O", 0.0627, 0.2772, 0.1507], ["O", 0.2967, 0.7164, 0.0812], ["O", 0.4462, 0.5519, 0.0898], ["Si", 0.6331, 0.3824, 0.6694], ["O", 0.5136, 0.6373, 0.7801], ["Sc", 0.6009, 0.1739, 0.4983], ["O", 0.0434, 0.5495, 0.3712], ["Si", 0.5548, 0.644, 0.0613], ["O", 0.6352, 0.5833, 0.966], ["O", 0.2331, 0.8427, 0.672], ["Si", 0.7983, 0.3188, 0.2967], ["O", 0.3437, 0.3315, 0.2648], ["O", 0.8441, 0.9529, 0.4243], ["O", 0.3416, 0.4648, 0.7], ["O", 0.7437, 0.6122, 0.7662], ["O", 0.1093, 0.3289, 0.3719], ["Si", 0.1319, 0.2012, 0.0577], ["O", 0.0879, 0.177, 0.9299], ["O", 0.07, 0.9505, 0.9516], ["Si", 0.9114, 0.7851, 0.6368], ["O", 0.8801, 0.2208, 0.6182], ["Si", 0.8412, 0.331, 0.5516], ["O", 0.2466, 0.0532, 0.5778], ["O", 0.7433, 0.9, 0.2266], ["O", 0.9656, 0.8097, 0.7598], ["O", 0.4996, 0.7589, 0.0041], ["O", 0.0487, 0.0217, 0.3842], ["Si", 0.8238, 0.8896, 0.1118], ["Si", 0.6582, 0.0164, 0.9463], ["Si", 0.3151, 0.1647, 0.5328], ["Sc", 0.052, 0.538, 0.8577], ["O", 0.5161, 0.2485, 0.3531], ["Sc", 0.1924, 0.7014, 0.5674], ["O", 0.6866, 0.357, 0.2286], ["O", 0.8663, 0.1989, 0.2805], ["O", 0.3811, 0.3396, 0.8831], ["O", 0.2494, 0.2771, 0.5905], ["O", 0.9003, 0.6456, 0.6082], ["O", 0.9181, 0.5446, 0.9728], ["Si", 0.4376, 0.0516, 0.0789], ["Si", 0.5503, 0.9664, 0.7125], ["O", 0.5223, 0.5369, 0.3562], ["O", 0.4049, 0.1076, 0.2026], ["Si", 0.6247, 0.5711, 0.8289], ["O", 0.3679, 0.9324, 0.0654], ["O", 0.8965, 0.418, 0.2731]]}, "structure_after_r2scan": {"lattice_angstrom": [[11.55, -0.151, 0.1], [-0.151, 11.891, -0.284], [0.1, -0.284, 11.4]], "sites_fractional": [["O", 0.5452, 0.8393, 0.6483], ["O", 0.6338, 0.0483, 0.3935], ["O", 0.7528, 0.9252, 0.0028], ["Si", 0.2217, 0.3956, 0.6447], ["O", 0.4795, 0.3271, 0.079], ["Si", 0.0526, 0.0438, 0.8487], ["Si", 0.9705, 0.9205, 0.42], ["O", 0.819, 0.6123, 0.3447], ["Si", 0.7155, 0.9452, 0.367], ["O", 0.6152, 0.4397, 0.8001], ["O", 0.548, 0.4065, 0.5736], ["O", 0.9876, 0.8176, 0.326], ["O", 0.7226, 0.1155, 0.89], ["O", 0.4369, 0.1691, 0.5705], ["O", 0.6365, 0.0427, 0.6511], ["Si", 0.952, 0.6577, 0.0475], ["Sc", 0.7872, 0.1227, 0.7294], ["Si", 0.2692, 0.968, 0.6831], ["O", 0.9897, 0.8614, 0.5475], ["Si", 0.3875, 0.2082, 0.3053], ["O", 0.6256, 0.6849, 0.1836], ["Sc", 0.4898, 0.5482, 0.5244], ["Sc", 0.5308, 0.3868, 0.2394], ["Si", 0.8465, 0.5576, 0.6825], ["O", 0.2891, 0.5354, 0.9312], ["O", 0.17, 0.4026, 0.7849], ["O", 0.2908, 0.1595, 0.3952], ["O", 0.9535, 0.4009, 0.5151], ["Si", 0.3883, 0.2673, 0.9958], ["O", 0.5765, 0.0427, 0.0652], ["O", 0.9317, 0.9699, 0.1434], ["O", 0.0674, 0.6984, 0.9709], ["Sc", 0.4027, 0.7414, 0.7268], ["O", 0.1238, 0.0853, 0.1283], ["O", 0.1666, 0.4726, 0.5458], ["O", 0.2254, 0.5259, 0.155], ["Si", 0.3068, 0.4357, 0.8317], ["O", 0.8651, 0.7603, 0.0796], ["Sc", 0.1253, 0.7931, 0.8333], ["O", 0.252, 0.272, 0.0523], ["O", 0.9912, 0.6176, 0.1816], ["Sc", 0.6587, 0.6542, 0.3432], ["O", 0.5795, 0.9451, 0.8531], ["O", 0.9488, 0.4959, 0.7385], ["O", 0.1394, 0.8658, 0.1467], ["Si", 0.3157, 0.5837, 0.0691], ["Si", 0.369, 0.8098, 0.009], ["Sc", 0.0293, 0.1639, 0.2941], ["Sc", 0.1936, 0.3765, 0.2096], ["O", 0.6556, 0.8303, 0.4302], ["O", 0.4039, 0.9849, 0.7241], ["O", 0.9402, 0.0541, 0.7757], ["Si", 0.6551, 0.79, 0.5674], ["O", 0.3642, 0.6519, 0.5812], ["Si", 0.0642, 0.9579, 0.0954], ["Si", 0.9281, 0.55, 0.2909], ["O", 0.7727, 0.828, 0.6331], ["O", 0.6668, 0.2523, 0.6614], ["O", 0.2083, 0.7284, 0.4011], ["O", 0.1504, 0.6482, 0.7448], ["O", 0.7702, 0.4393, 0.6246], ["O", 0.6268, 0.6582, 0.5367], ["O", 0.4017, 0.1336, 0.9683], ["O", 0.3158, 0.7986, 0.8787], ["Si", 0.0681, 0.4315, 0.4459], ["Sc", 0.1232, 0.7436, 0.2604], ["O", 0.1714, 0.9949, 0.7842], ["O", 0.7613, 0.305, 0.4383], ["O", 0.0598, 0.2812, 0.1391], ["O", 0.2953, 0.718, 0.0865], ["O", 0.4511, 0.5642, 0.0944], ["Si", 0.6362, 0.3813, 0.6724], ["O", 0.5154, 0.6331, 0.7761], ["Sc", 0.5923, 0.1776, 0.5005], ["O", 0.0466, 0.5439, 0.3737], ["Si", 0.558, 0.6564, 0.0672], ["O", 0.6398, 0.5986, 0.9671], ["O", 0.2506, 0.8339, 0.6577], ["Si", 0.8021, 0.3145, 0.2942], ["O", 0.3431, 0.3313, 0.2692], ["O", 0.8373, 0.9636, 0.4313], ["O", 0.3444, 0.4547, 0.6934], ["O", 0.7465, 0.6158, 0.7634], ["O", 0.1105, 0.3269, 0.363], ["Si", 0.1281, 0.1985, 0.0491], ["O", 0.0895, 0.1643, 0.9184], ["O", 0.0538, 0.9484, 0.9516], ["Si", 0.9093, 0.7903, 0.638], ["O", 0.8817, 0.2254, 0.6245], ["Si", 0.8425, 0.3273, 0.5541], ["O", 0.2427, 0.0474, 0.5785], ["O", 0.7362, 0.8983, 0.2321], ["O", 0.9702, 0.8033, 0.7618], ["O", 0.5003, 0.765, 0.0117], ["O", 0.0444, 0.0335, 0.3894], ["Si", 0.8193, 0.8859, 0.1163], ["Si", 0.6622, 0.0122, 0.953], ["Si", 0.3048, 0.162, 0.5368], ["Sc", 0.0572, 0.5455, 0.8551], ["O", 0.5127, 0.2471, 0.355], ["Sc", 0.1997, 0.6899, 0.559], ["O", 0.6903, 0.3444, 0.2251], ["O", 0.8713, 0.1993, 0.2748], ["O", 0.3748, 0.3308, 0.8734], ["O", 0.2313, 0.2692, 0.5945], ["O", 0.8973, 0.6534, 0.5967], ["O", 0.92, 0.5457, 0.9728], ["Si", 0.4388, 0.0552, 0.0752], ["Si", 0.5443, 0.9681, 0.72], ["O", 0.5342, 0.529, 0.3552], ["O", 0.396, 0.1156, 0.1974], ["Si", 0.627, 0.576, 0.8285], ["O", 0.3678, 0.9368, 0.0625], ["O", 0.8972, 0.4174, 0.2709]]}, "run_times": ["r²SCAN and HSE06 on the channel's crystal in our DFT code (8 atoms): 8 s on 16 vCPUs (Intel Xeon).", "melt, quench and vibrations of the glass with PET-MAD, 6 runs (114 atoms): 978 to 2,525 s each on 4 vCPUs (AMD EPYC, Intel Xeon).", "r²SCAN relaxation of the glass in our DFT code, 6 runs (114 atoms): 125 to 663 s each on 16 vCPUs (AMD EPYC, Intel Xeon).", "levels of the glass in our DFT code, once with HSE06 and twice with dielectric-dependent PBE0, 6 runs (114 atoms): 268 to 544 s each on 16 vCPUs (AMD EPYC, Intel Xeon).", "melt and quench of the insulator on the channel with PET-MAD, 10 runs (294 atoms): 718 to 2,287 s each on 16 vCPUs (AMD EPYC, Intel Xeon).", "r²SCAN relaxation of the stack in our DFT code, 10 runs (390 atoms): 190 to 456 s each on 16 vCPUs (AMD EPYC, Intel Xeon)."]}